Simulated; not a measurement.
{"formula": "Sr5Cd2Sb5F", "space_group": "Cmcm", "property": "surface energy and work function", "of": {"face": "(1 0 0)", "termination": "Sr5Cd2Sb5F, with Sr5Cd2Sb5F at 2.38 Å beneath it as cut"}, "method": {"name": "r²SCAN+rVV10 on a slab", "program": "dft", "known_error": "In our r²SCAN tests, work functions were 0.2 eV too low on average and up to 0.7 (37 faces of 16 crystals), and five elements' mean surface energies within 21% of measurement; compounds' are untested."}, "notes": ["The surface stress is rough: in our test on one face of a metal, it went from 0.8 to 1.9 N/m with the mesh and the thickness.", "The cut breaks 13.4 Sr–Sb (3.30 to 3.62 Å), 2.4 Cd–Sb (2.87 Å), 2.4 Sr–Cd (3.48 Å) and 1.2 Sr–F (2.66 Å) bonds per nm², for the two new faces together.", "The slab is bare and stoichiometric. A learned potential (PET-OMat) chose its cut and starting positions, from which r²SCAN+rVV10 relaxed it. A reconstruction may have been missed, and no other thickness was tried.", "The values leave out spin–orbit coupling."], "caution": "The crystal's structure or ground state is in some doubt; see the notes after the results.", "structure": {"cell": {"a": 4.753, "b": 22.161, "c": 14.777}, "sites": [["Sr", "4a", 0, 0, 0], ["Sr", "4c", 0, 0.0976, 0.25], ["Sr", "4c", 0, 0.8988, 0.25], ["Sr", "8f", 0, 0.2716, 0.12], ["Cd", "8f", 0, 0.3686, 0.586], ["Sb", "4c", 0, 0.7068, 0.25], ["Sb", "8f", 0, 0.1494, 0.5189], ["Sb", "8f", 0, 0.4954, 0.6546], ["F", "4c", 0, 0.3444, 0.25]], "relaxed_in": "r²SCAN+rVV10", "starting_structure": "a measured one from the Crystallography Open Database", "slab": {"atoms": 130, "thickness_A": 11.9, "surface_cell": {"a": 14.78, "b": 22.16, "gamma": 90.0}}}, "values": {"surface_energy_J_per_m2": 0.86, "work_function_eV": 3.47, "tensile_surface_stress_averaged_over_directions_N_per_m": 0.4, "outer_atoms_move_out_from_slab_middle_A": {"Sr": {"least": -0.32, "greatest": -0.03}, "Cd": -0.11, "Sb": {"least": 0.11, "greatest": 0.24}, "F": -0.26}}, "ground_state": {"method": "r²SCAN+rVV10", "program": "dft", "energy_above_hull_meV_per_atom": 0, "magnetic_order": "none"}, "notes_on_the_results": {"notes": ["The remaining notes are on the crystal's structure and ground state.", "The ground state's bands, in r²SCAN+rVV10, touch or overlap only slightly, and that functional can close a real gap."]}, "run_times": {"this_property": ["The learned potential PET-OMat, first guess at the structure, which DFT may not use (26 atoms): 12 s on 4 vCPUs (AMD EPYC).", "The learned potential PET-OMat, screening and relaxations of candidate slabs, 4 runs: from 9 s (at most 112 atoms) to 9.4 min (at most 112 atoms, 13 faces) on 16 vCPUs (AMD EPYC), summing to 12 min.", "r²SCAN+rVV10 relaxation in a fixed cell, 6 runs (cell with vacuum): from 63 s (26 atoms, 24 k-points, 5 steps) to 8.6 min (52 atoms, 16 k-points, 10 steps) on 16 vCPUs (Intel Xeon), summing to 29 min.", "r²SCAN+rVV10 single point, 11 runs: from 86 s (26 atoms, 48 k-points, cell with vacuum) to 8.4 min (26 atoms, 336 k-points) on 16 vCPUs (Intel Xeon), summing to 41 min.", "Together these used 22 vCPU-hours.", "These runs were for 6 cuts of its faces together."]}}